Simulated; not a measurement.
{"formula": "Nb3W3Mo2", "space_group": "Immm", "property": "relaxed structure and formation energy", "method": {"name": "r²SCAN", "program": "dft", "known_error": "On alloys and other crystals with few anions or none in our tests, it missed measured formation enthalpies by 0.05 eV per atom and volumes by 1.5% on average. Its competing phases and elements may have used any of our builds. Put on one zero, their energies agreed within 0.13 meV per atom in nine of ten, but about one magnetic run in fifty ended in another state."}, "notes": ["A learned potential took the relaxation's first steps, and DFT finished it. No distortion of lower symmetry was looked for, except any that an order of spins or orbitals brings, so the crystal may be unstable against one.", "The values with spin–orbit coupling rest on a further run, with no atom moved. All the others leave it out.", "The hull is built from a list of measured and predicted phases of these elements, in the same method. Most of those were relaxed by a learned potential and then loosely by DFT, which in a few left the potential's cell as it was.", "In our tests the cohesive energies of 22 transition metals missed by 0.4 eV per atom on average, and a compound carries its elements' errors in proportion.", "The states at the Fermi level are averaged over about 0.1 eV.", "A label such as Nb1 counts that element's sites, in the structure's order.", "The formation energy is relative to bcc Nb, bcc W and bcc Mo.", "Our list of phases has no other structure of this formula, so none was compared."], "structure": {"cell": {"a": 4.525, "b": 4.543, "c": 12.82}, "sites": [["Nb", "2a", 0, 0, 0], ["Nb", "4j", 0.5, 0, 0.1269], ["W", "2c", 0.5, 0.5, 0], ["W", "4j", 0.5, 0, 0.3736], ["Mo", "4i", 0, 0, 0.2499]], "relaxed_in": "r²SCAN", "before_relaxation": {"source": "a calculated one from the Alexandria database", "space_group": "Immm", "cell": {"a": 4.551, "b": 4.569, "c": 12.867}, "sites": [["Nb", "2a", 0, 0, 0], ["Nb", "4j", 0.5, 0, 0.1269], ["W", "2c", 0.5, 0.5, 0], ["W", "4j", 0.5, 0, 0.3737], ["Mo", "4i", 0, 0, 0.2499]]}}, "values": {"formation_energy_eV_per_atom": -0.083, "energy_above_hull_meV_per_atom": 15, "cohesive_energy_eV_per_atom": 6.89, "band_gap_eV": 0.0, "states_at_fermi_level_per_eV_per_atom": 0.46, "unenhanced_sommerfeld_coefficient_mJ_per_K2_per_mol_of_atoms": 1.08, "density_g_per_cm3": 12.88, "volume_Å3_per_atom": 16.47, "magnetic_order": "none", "formation_energy_with_spin_orbit_eV_per_atom": -0.075, "band_gap_with_spin_orbit_eV": 0.0, "states_at_fermi_level_with_spin_orbit_per_eV_per_atom": 0.45, "dimensions_of_bonding": 3, "is_polar": false, "nearest_neighbours_Å": {"Nb–Mo": 2.76, "W–Mo": 2.76, "W–W": 2.78, "Nb–Nb": 2.79}, "neighbours": {"Nb1": "4 Nb at 2.79 Å, 8 W (4 at 2.79 and 4 at 3.21 Å) and 2 Mo at 3.20 Å", "Nb2": "4 Mo (2 at 2.76 and 2 at 2.77 Å), 3 Nb (2 at 2.79 and 1 at 3.25 Å) and 7 W (2 at 2.79, 1 at 3.16 and 4 at 3.21 Å)", "W1": "4 W at 2.78 Å, 8 Nb (4 at 2.79 and 4 at 3.21 Å) and 2 Mo at 3.21 Å", "W2": "4 Mo (2 at 2.76 and 2 at 2.77 Å), 3 W (2 at 2.78 and 1 at 3.24 Å) and 7 Nb (2 at 2.79, 1 at 3.16 and 4 at 3.21 Å)", "Mo": "5 Nb (2 at 2.76, 2 at 2.77 and 1 at 3.20 Å), 5 W (2 at 2.76, 2 at 2.77 and 1 at 3.21 Å) and 4 Mo at 3.21 Å"}, "lowest_mixture_of_other_formulas": [{"formula": "Nb3W2Mo3", "space_group": "Immm", "share_of_atoms": 0.667, "formation_energy_eV_per_atom": -0.117, "structure_is_by_analogy": true}, {"formula": "NbW3", "space_group": "Fm-3m", "share_of_atoms": 0.167, "formation_energy_eV_per_atom": -0.062, "structure_is_by_analogy": true}, {"formula": "NbW", "space_group": "Fd-3m", "share_of_atoms": 0.167, "formation_energy_eV_per_atom": -0.058, "structure_is_from": "OQMD"}], "energy_above_that_mixture_meV_per_atom": 15}, "notes_on_the_results": {"notes": ["The relaxed crystal is itself among the listed phases, one from Alexandria.", "No lower state came from starting with parallel or opposed spins."]}, "run_times": {"relaxation_and_ground_state": ["The learned potential PET-MAD, first guess at the structure, which DFT may not use (8 atoms): 11 s on 4 vCPUs (AMD EPYC).", "r²SCAN single point, 9 runs (8 atoms): from 9 s (240 k-points, light settings) to 21 s (768 k-points) on 4 vCPUs (AMD EPYC), summing to 2.1 min.", "r²SCAN single point, 3 runs (16 atoms, 120 k-points, spin-polarised, light settings): 12 to 14 s each on 16 vCPUs (AMD EPYC), summing to 38 s.", "r²SCAN relaxation, 2 runs (8 atoms): 12 s (256 k-points, 7 steps) and 15 s (768 k-points, 6 steps) on 16 vCPUs (AMD EPYC).", "r²SCAN single point with band energies (8 atoms, 432 k-points, bands at 258 k-points): 11 s on 16 vCPUs (AMD EPYC).", "r²SCAN single point with density of states (8 atoms, 147 k-points, 1,176-point k-mesh for the density of states): 18 s on 4 vCPUs (AMD EPYC).", "r²SCAN+SOC single point with density of states (8 atoms, 147 k-points, 1,176-point k-mesh for the density of states): 16 s on 16 vCPUs (AMD EPYC).", "Together these used 35 vCPU-minutes."]}}